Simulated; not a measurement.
{"formula": "Zn2P4O12·8H2O", "space_group": "P-1", "property": "orbital make-up of the electronic states", "method": {"name": "r²SCAN, with Löwdin's projections of the states", "program": "our DFT code", "known_error": "In our tests on 61 crystals, our DFT code and VASP agreed within 0.05 eV on a centre and 1 point on a share nine times in ten, but another choice of orbitals often changes a share by 10 to 60% of itself, and typically moves a centre by 0.1 eV, or by 0.3 for an early metal's d and 0.7 for a metal's p."}, "notes": ["Our DFT code projects the states on free atoms' orbitals, made orthogonal by Löwdin's method, and our own script averages over energy, so counts and shares are approximate.", "A shell's centre is the mean energy of the middle 80% of its filled states, over all its element's atoms, and its marks are the means around their 10% and 90% points. Its count includes its share of the bonds, so a formally empty shell has one too.", "In our tests against measurement (in arXiv:1505.05245 and arXiv:2007.11150), r²SCAN put the d states of Zn and Cd 1.6 to 3.2 eV too high.", "Energies are from the valence-band top, and states are counted down to −12 eV, or −17 for Zn 3d. A shell may have gaps between its marks, so its centre is a mean and needn't be a level. Weight in a distant band can pull a mark far out, and the centre too.", "The shares of the highest filled and the lowest empty state are means over any states that are degenerate with them. Those within 0.3 eV can differ, since a flatter band nearby can outweigh that state.", "The remaining notes are on the crystal's structure and ground state.", "A real form can lie above another if it is made at high pressure or temperature. DFT can also misrank two forms, as r²SCAN puts rutile above anatase, and hcp Co above bcc.", "The gap in r²SCAN is typically 20 to 30% too narrow, by our tests."], "caution": "Some of these results are doubtful; see the notes after them.", "values": {"filled_shells": {"Zn 3d": {"electrons_per_atom": 10.0, "centre_eV": -2.97, "lower_mark_eV": -4.6, "upper_mark_eV": -0.8}, "H 1s": {"electrons_per_atom": 0.4, "centre_eV": -6.48, "lower_mark_eV": -7.3, "upper_mark_eV": -3.7}, "P 3p": {"electrons_per_atom": 1.1, "centre_eV": -5.72, "lower_mark_eV": -10.1, "upper_mark_eV": -1.8}, "O 2p": {"electrons_per_atom": 5.1, "centre_eV": -3.14, "lower_mark_eV": -7.1, "upper_mark_eV": -0.6}}, "shares_within_0.3_eV_of_the_valence_band_top_percent": {"O 2p": 78, "Zn 3d": 19, "P 3p": 1, "the rest": 2}, "shares_within_0.3_eV_of_the_conduction_band_bottom_percent": {"H 1s": 35, "O 2p": 3, "the rest": 61}, "shares_of_the_highest_filled_state_percent": {"O 2p": 79, "Zn 3d": 19, "the rest": 2}, "shares_of_the_lowest_empty_state_percent": {"H 1s": 35, "O 2p": 2, "the rest": 62}}, "structure": {"cell": {"a": 7.066, "b": 7.121, "c": 8.619, "alpha": 101.37, "beta": 106.2, "gamma": 96.43}, "sites": [["Zn", "1a", 0, 0, 0], ["Zn", "1g", 0, 0.5, 0.5], ["H", "2i", 0.0228, 0.3553, 0.7778], ["H", "2i", 0.1685, 0.5441, 0.26], ["H", "2i", 0.1997, 0.7724, 0.8679], ["H", "2i", 0.2527, 0.324, 0.0216], ["H", "2i", 0.2702, 0.1704, 0.8721], ["H", "2i", 0.3323, 0.8756, 0.0542], ["H", "2i", 0.4213, 0.6519, 0.1801], ["H", "2i", 0.4867, 0.4788, 0.712], ["P", "2i", 0.2703, 0.175, 0.4157], ["P", "2i", 0.34, 0.9054, 0.6302], ["O", "2i", 0.0452, 0.5605, 0.2872], ["O", "2i", 0.1679, 0.1314, 0.2351], ["O", "2i", 0.1729, 0.2227, 0.9225], ["O", "2i", 0.1975, 0.8133, 0.9826], ["O", "2i", 0.2143, 0.985, 0.4796], ["O", "2i", 0.2026, 0.7487, 0.6566], ["O", "2i", 0.2429, 0.3515, 0.5275], ["O", "2i", 0.395, 0.5221, 0.1971], ["O", "2i", 0.4461, 0.0705, 0.7771], ["O", "2i", 0.5082, 0.1949, 0.4521]], "relaxed_in": "r²SCAN", "starting_structure": "a calculated one from the Materials Project"}, "ground_state": {"method": "r²SCAN", "program": "our DFT code", "energy_above_hull_meV_per_atom": 22, "magnetic_order": "none"}, "notes_on_the_results": {"notes": ["What a shell has below the lowest energy that is counted, as in the 2s bands of N, O and F, is left out, so its count can be short. That limit may run through a band here, so the marks and centres of P 3p may depend on it.", "The rest of the states lies in shells that aren't named, such as most elements' outer s, or in no orbital, as between the atoms. At the conduction-band bottom it is so large that the named shells are a poor description. Most metals' empty p shells aren't projected on, so their neighbours' counts and shares take in part of that weight.", "The remaining notes are on the crystal's structure and ground state.", "The crystal lies 22 meV per atom above another structure of this formula, one from the Materials Project in space group P2_1/c."]}, "run_times": {"this_property": ["Our DFT code, r²SCAN single point with density of states (42 atoms, 48 k-points, 504-point k-mesh for the density of states): 86 s on 16 vCPUs (AMD EPYC)."]}}